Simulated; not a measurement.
{"material": "C2/m Sr₂Ru₃O₁₀(10-1) on Cmcm CaAg(001)", "family": "joints between two conductors", "design": {"substrate": "CaAg", "film": "Sr2Ru3O10", "fit": 1}, "method": "One abrupt interface between two stoichiometric slabs in vacuum, at 0 K, with the film strained to the substrate. Each crystal was relaxed beforehand in r²SCAN+rVV10 in VASP. The learned potential PET-MAD ranked its faces and endings, and with D3 chose the arrangement, and but for a ferromagnet set the film's thinning and inner displacements and each slab's far face, which DFT holds as they are. r²SCAN+rVV10 in our DFT code (PAW, 480 eV, dipole correction) relaxed up to 6 Å on each side of the interface, and the same atoms of each slab alone, for up to three pairs of endings. The values are those of the pair with the highest work of separation less what its two cuts cost in the potential.", "check_against_measurements": {"summary": "The works were compared with published values for 30 pairs. The 6 pairs of solid elements, whose values rest on estimated surface energies, were 0.27 J/m² off (root mean square), but the 24 of a metal on a carbide, nitride or boride, mostly measured as liquid drops and then raised by 28% (the median by which the solid metals' calculated surface energies exceed their liquids' measured surface tensions), were 1.3 J/m² too high on average, and their differences hardly beat predicting none (1.15 against 1.26 J/m²). The work functions of 41 faces, nearly all of elements, were 0.31 eV off, and 0.11 eV too low on average. Works between other compounds, and the distance, are unchecked. About a fifth of the library was added after this comparison: most of its magnets, ordered alloys and semimetals, every crystal of over 24 atoms, and those with Pr, Nd or a noble gas.", "properties": {"work of separation": {"bar": "missed, with an error in a change of 1.18 J/m², against a bar of 0.45 and 1.44 for predicting no change", "least_change_taken_as_resolved": "1.45 J/m²"}, "contact potential": {"bar": "missed, with an error in a change of 0.41 eV, against a bar of 0.30 and 0.82 for predicting no change", "least_change_taken_as_resolved": "0.45 eV"}}}, "warnings": ["Nothing tests whether the two crystals would react, or whether this interface could be grown. Other faces, endings or oxygen contents can give very different values."], "caution": "Some of these results are doubtful; see the notes after them.", "substrate": {"formula": "CaAg", "space_group": "Cmcm", "lattice_lengths_A": [3.979, 11.276, 4.695], "face": "(001)", "cells_in_the_ending": 1, "outer_planes_before_relaxing": "CaAg, CaAg at 2.3 Å", "bare_work_function_eV": 3.2}, "film": {"formula": "Sr2Ru3O10", "space_group": "C2/m", "lattice_lengths_A": [11.014, 5.528, 6.541], "face": "(10-1)", "cells_in_the_ending": 1, "outer_planes_before_relaxing": "O, O at 0.5 Å, O₃ at 1.3 Å, Sr₂Ru₃ at 1.8 Å", "bare_work_function_eV": 5.62}, "fit": "2 cells of Sr₂Ru₃O₁₀(10-1) on 6 of CaAg(001), with [010] along [010], in 134.6 Å² and 180 atoms; the film is strained by +5.0% and +2.0% in the plane and −1.1% along its normal", "values": {"work_of_separation_J_per_m2": 3.35, "shortest_distance_across_A": 2.09, "contact_potential_eV": 2.42}, "standard_errors": {}, "definitions": {"work_of_separation_J_per_m2": "The energy to part the interface into two relaxed slabs, with the film still strained.", "shortest_distance_across_A": "The shortest distance between an atom of the substrate and one of the film.", "contact_potential_eV": "The film's work function less the substrate's, on the bare faces that join."}, "search": ["the learned potential PET-MAD, with D3's dispersion, relaxed 32 placings of 2 pairs of endings, and has a work of separation of 3.35 J/m² for this one", "CaAg ends, before relaxing and in one cell of its face, in CaAg, CaAg at 2.3 Å", "Sr₂Ru₃O₁₀ ends, before relaxing and in one cell of its face, in O, O at 0.5 Å, O₃ at 1.3 Å, Sr₂Ru₃ at 1.8 Å"], "other_endings": [], "bonding": "shortest distance across 2.09 Å (O–Ca, the film's atom first); contacts within 1.17 times their covalent radii and 0.7 Å of both atoms' shortest: O–Ca 17.1 per nm² at 2.09–2.39 Å, O–Ag 3.7 per nm² at 2.33–2.42 Å, Ru–Ag 1.5 per nm² at 2.77–3.01 Å, Ru–Ca 3.0 per nm² at 2.78–2.86 Å", "structure": {"cell_A": [[0.0, 11.276, 0.0], [-11.938, 0.0, 0.0], [0.0, 0.0, 35.84]], "symbols": "Ca Ag Ca Ag Ca Ag Ca Ag Ca Ag Ca Ag Ca Ag Ca Ag Ca Ag Ca Ag Ca Ag Ca Ag Ca Ag Ca Ag Ca Ag Ca Ag Ca Ag Ca Ag Ca Ag Ca Ag Ca Ag Ca Ag Ca Ag Ca Ag Ca Ag Ca Ag Ca Ag Ca Ag Ca Ag Ca Ag O O O O O Sr Ru Ru Ru Sr O O O O O O O O O O Sr Ru Ru Ru Sr O O O O O O O O O O Sr Ru Ru Ru Sr O O O O O O O O O O Sr Ru Ru Ru Sr O O O O O O O O O O Sr Ru Ru Ru Sr O O O O O O O O O O Sr Ru Ru Ru Sr O O O O O O O O O O Sr Ru Ru Ru Sr O O O O O O O O O O Sr Ru Ru Ru Sr O O O O O", "substrate_atoms": 60, "positions_from_the_learned_potential_A": [[-7.96, 9.74, 6.66], [-7.96, 6.56, 6.69], [-5.97, 7.25, 8.93], [-5.97, 10.42, 8.91], [-7.96, 9.68, 11.23], [-7.96, 6.46, 11.23], [-5.92, 7.42, 14.35], [-5.99, 10.51, 13.6], [-7.94, 9.01, 16.88], [-9.52, 6.25, 15.85], [-5.97, 4.1, 6.66], [-5.97, 0.93, 6.69], [-3.98, 1.61, 8.93], [-3.98, 4.78, 8.91], [-5.97, 4.04, 11.23], [-5.97, 0.82, 11.23], [-4.35, 1.8, 14.66], [-3.91, 4.91, 13.67], [-7.51, 3.63, 16.55], [-6.92, 0.42, 15.88], [-3.98, 9.74, 6.66], [-3.98, 6.56, 6.69], [-1.99, 7.25, 8.93], [-1.99, 10.42, 8.91], [-3.98, 9.68, 11.23], [-3.98, 6.46, 11.23], [-2.02, 7.33, 13.42], [-1.96, 10.51, 13.78], [-2.64, 9.39, 16.9], [-3.35, 6.35, 15.96], [-1.99, 4.1, 6.66], [-1.99, 0.93, 6.69], [-11.94, 1.61, 8.93], [-0.0, 4.78, 8.91], [-1.99, 4.04, 11.23], [-1.99, 0.82, 11.23], [-0.0, 1.51, 13.31], [-0.14, 4.85, 13.55], [-2.47, 3.67, 17.07], [-0.89, 0.73, 15.99], [-0.0, 9.74, 6.66], [-11.94, 6.56, 6.69], [-9.95, 7.25, 8.93], [-9.95, 10.42, 8.91], [-0.0, 9.68, 11.23], [-0.0, 6.46, 11.23], [-9.92, 7.22, 13.24], [-9.82, 10.35, 13.4], [-11.31, 9.12, 15.7], [-0.47, 6.28, 15.96], [-9.95, 4.1, 6.66], [-9.95, 0.93, 6.69], [-7.96, 1.61, 8.93], [-7.96, 4.78, 8.91], [-9.95, 4.04, 11.23], [-9.95, 0.82, 11.23], [-8.03, 1.65, 13.38], [-8.05, 4.85, 13.61], [-10.85, 3.42, 15.86], [-9.75, 0.62, 15.7], [-7.84, 11.06, 29.18], [-2.3, 0.02, 28.5], [-3.48, 2.44, 28.63], [-9.94, 4.45, 27.91], [-9.5, 1.72, 28.1], [-4.54, 10.05, 27.42], [-2.42, 1.59, 27.52], [-8.46, 0.21, 27.62], [-8.59, 3.22, 27.37], [-0.45, 10.14, 27.34], [-7.34, 1.67, 27.13], [-7.14, 9.99, 26.99], [-0.67, 1.91, 27.28], [-2.82, 3.05, 26.23], [-2.92, 0.38, 26.22], [-9.19, 3.02, 25.62], [-9.13, 0.21, 25.81], [-11.36, 4.5, 25.16], [-5.01, 1.77, 25.02], [-4.73, 10.24, 24.97], [-11.76, 1.85, 24.45], [-9.63, 10.2, 24.44], [-3.64, 3.07, 24.44], [-3.66, 0.5, 24.41], [-7.44, 1.57, 24.45], [-2.56, 10.22, 23.93], [-2.29, 1.77, 23.88], [-7.88, 10.28, 23.84], [-10.15, 0.3, 23.23], [-10.05, 3.18, 23.21], [-4.39, 0.38, 22.65], [-4.49, 3.14, 22.69], [-6.56, 1.74, 22.07], [-0.07, 4.49, 21.58], [-11.78, 1.74, 21.66], [-6.56, 10.15, 21.83], [-4.87, 1.8, 21.33], [-10.58, 0.18, 21.38], [-10.51, 3.26, 21.33], [-2.76, 10.14, 21.47], [-9.39, 1.69, 21.05], [-9.06, 10.22, 20.96], [-3.09, 1.65, 20.83], [-5.1, 3.3, 20.13], [-5.48, 0.51, 20.05], [-10.81, 3.09, 19.41], [-10.97, 0.21, 19.4], [-1.41, 4.61, 18.9], [-6.8, 2.1, 18.17], [-6.72, 10.46, 18.12], [-1.04, 1.66, 19.45], [-11.64, 10.02, 18.33], [-5.23, 3.28, 18.16], [-5.31, 0.77, 18.15], [-8.57, 0.62, 19.07], [-4.1, 4.9, 17.9], [-3.74, 1.94, 17.97], [-9.97, 10.08, 17.22], [-0.47, 2.7, 17.17], [-5.28, 3.08, 16.08], [-7.84, 5.42, 29.18], [-2.3, 5.66, 28.5], [-3.48, 8.08, 28.63], [-9.94, 10.08, 27.91], [-9.5, 7.36, 28.1], [-4.54, 4.41, 27.42], [-2.42, 7.23, 27.52], [-8.46, 5.84, 27.62], [-8.59, 8.86, 27.37], [-0.45, 4.5, 27.34], [-7.34, 7.3, 27.13], [-7.14, 4.36, 26.99], [-0.67, 7.55, 27.28], [-2.82, 8.69, 26.23], [-2.92, 6.02, 26.22], [-9.19, 8.66, 25.62], [-9.13, 5.84, 25.81], [-11.36, 10.14, 25.16], [-5.01, 7.41, 25.02], [-4.73, 4.6, 24.97], [-11.76, 7.49, 24.45], [-9.63, 4.56, 24.44], [-3.64, 8.71, 24.44], [-3.66, 6.13, 24.41], [-7.44, 7.21, 24.45], [-2.56, 4.59, 23.93], [-2.29, 7.41, 23.88], [-7.88, 4.64, 23.84], [-10.15, 5.94, 23.23], [-10.05, 8.82, 23.21], [-4.39, 6.01, 22.65], [-4.49, 8.78, 22.69], [-6.57, 7.36, 22.02], [-0.1, 10.14, 21.57], [-11.8, 7.36, 21.66], [-6.49, 4.56, 21.89], [-4.83, 7.45, 21.35], [-10.58, 5.82, 21.38], [-10.54, 8.9, 21.33], [-2.77, 4.54, 21.43], [-9.44, 7.34, 20.97], [-9.03, 4.58, 21.04], [-3.01, 7.44, 20.89], [-5.11, 8.95, 20.15], [-5.21, 6.08, 20.08], [-11.05, 8.72, 19.44], [-10.99, 5.85, 19.39], [-1.45, 10.63, 18.5], [-6.89, 7.62, 18.39], [-6.55, 4.84, 18.13], [-1.14, 7.16, 19.4], [-11.58, 4.38, 18.35], [-5.39, 8.89, 18.19], [-5.33, 6.41, 18.21], [-8.57, 5.96, 19.07], [-4.24, 10.47, 17.89], [-3.81, 7.69, 18.0], [-9.59, 4.4, 17.29], [-0.67, 8.37, 17.21], [-5.76, 8.49, 16.15]], "relaxed_positions_A": [[-7.96, 9.74, 6.66], [-7.96, 6.56, 6.69], [-5.97, 7.25, 8.93], [-5.97, 10.42, 8.91], [-7.96, 9.68, 11.23], [-7.96, 6.46, 11.23], [-6.01, 7.38, 14.36], [-6.0, 10.54, 13.6], [-8.0, 8.99, 16.91], [-9.5, 6.24, 15.84], [-5.97, 4.1, 6.66], [-5.97, 0.93, 6.69], [-3.98, 1.61, 8.93], [-3.98, 4.78, 8.91], [-5.97, 4.04, 11.23], [-5.97, 0.82, 11.23], [-4.27, 1.67, 15.3], [-3.85, 4.89, 13.68], [-7.65, 3.65, 16.63], [-7.03, 0.42, 15.86], [-3.98, 9.74, 6.66], [-3.98, 6.56, 6.69], [-1.99, 7.25, 8.93], [-1.99, 10.42, 8.91], [-3.98, 9.68, 11.23], [-3.98, 6.46, 11.23], [-2.04, 7.36, 13.43], [-1.97, 10.55, 13.79], [-2.55, 9.4, 17.05], [-3.41, 6.43, 15.92], [-1.99, 4.1, 6.66], [-1.99, 0.93, 6.69], [-11.94, 1.61, 8.93], [-0.0, 4.78, 8.91], [-1.99, 4.04, 11.23], [-1.99, 0.82, 11.23], [-0.01, 1.5, 13.33], [-0.2, 4.89, 13.56], [-2.4, 3.79, 17.11], [-0.82, 0.76, 16.07], [-0.0, 9.74, 6.66], [-11.94, 6.56, 6.69], [-9.95, 7.25, 8.93], [-9.95, 10.42, 8.91], [0.0, 9.68, 11.23], [0.0, 6.46, 11.23], [-9.97, 7.26, 13.23], [-9.71, 10.41, 13.44], [-11.32, 9.24, 15.7], [-0.43, 6.34, 15.98], [-9.95, 4.1, 6.66], [-9.95, 0.93, 6.69], [-7.96, 1.61, 8.93], [-7.96, 4.78, 8.91], [-9.95, 4.04, 11.23], [-9.95, 0.82, 11.23], [-7.96, 1.74, 13.42], [-8.13, 4.9, 13.63], [-10.9, 3.47, 15.84], [-9.8, 0.67, 15.73], [-7.77, 11.07, 29.11], [-2.23, 0.03, 28.44], [-3.41, 2.45, 28.57], [-9.87, 4.45, 27.85], [-9.43, 1.72, 28.03], [-4.47, 10.06, 27.35], [-2.36, 1.6, 27.46], [-8.39, 0.21, 27.56], [-8.52, 3.22, 27.31], [-0.38, 10.14, 27.28], [-7.27, 1.67, 27.06], [-7.07, 10.0, 26.93], [-0.6, 1.92, 27.22], [-2.75, 3.06, 26.16], [-2.85, 0.39, 26.16], [-9.12, 3.03, 25.55], [-9.06, 0.21, 25.75], [-11.29, 4.51, 25.09], [-4.94, 1.78, 24.96], [-4.66, 10.24, 24.91], [-11.69, 1.86, 24.39], [-9.56, 10.21, 24.38], [-3.57, 3.08, 24.38], [-3.59, 0.5, 24.34], [-7.37, 1.57, 24.38], [-2.49, 10.23, 23.87], [-2.22, 1.78, 23.82], [-7.81, 10.28, 23.78], [-10.09, 0.31, 23.17], [-9.98, 3.18, 23.14], [-4.32, 0.38, 22.59], [-4.42, 3.14, 22.62], [-6.49, 1.75, 22.01], [-0.03, 4.55, 21.6], [-11.76, 1.79, 21.67], [-6.48, 10.2, 21.76], [-4.78, 1.81, 21.25], [-10.56, 0.23, 21.34], [-10.47, 3.34, 21.29], [-2.71, 10.18, 21.37], [-9.38, 1.73, 20.99], [-9.02, 10.27, 20.91], [-2.97, 1.69, 20.87], [-5.0, 3.26, 20.04], [-5.33, 0.52, 19.99], [-10.88, 3.08, 19.4], [-11.0, 0.22, 19.41], [-1.44, 4.69, 18.94], [-6.84, 2.07, 18.22], [-6.77, 10.41, 18.18], [-1.05, 1.65, 19.47], [-11.69, 10.05, 18.36], [-5.28, 3.23, 18.05], [-5.38, 0.69, 18.07], [-8.63, 0.59, 18.98], [-4.17, 4.86, 17.82], [-3.76, 1.95, 17.62], [-9.95, 10.14, 17.22], [-0.46, 2.75, 17.22], [-5.56, 3.21, 16.0], [-7.77, 5.43, 29.11], [-2.23, 5.67, 28.44], [-3.41, 8.09, 28.57], [-9.87, 10.09, 27.85], [-9.43, 7.36, 28.03], [-4.47, 4.42, 27.35], [-2.36, 7.24, 27.46], [-8.39, 5.85, 27.56], [-8.52, 8.86, 27.31], [-0.38, 4.51, 27.28], [-7.27, 7.31, 27.06], [-7.07, 4.36, 26.93], [-0.6, 7.56, 27.22], [-2.75, 8.7, 26.16], [-2.85, 6.02, 26.16], [-9.12, 8.67, 25.55], [-9.06, 5.85, 25.75], [-11.29, 10.14, 25.09], [-4.94, 7.42, 24.96], [-4.66, 4.6, 24.91], [-11.69, 7.5, 24.39], [-9.56, 4.57, 24.38], [-3.57, 8.72, 24.38], [-3.59, 6.14, 24.34], [-7.37, 7.21, 24.38], [-2.49, 4.59, 23.87], [-2.22, 7.42, 23.82], [-7.81, 4.64, 23.78], [-10.09, 5.94, 23.17], [-9.98, 8.82, 23.14], [-4.32, 6.02, 22.59], [-4.42, 8.78, 22.62], [-6.48, 7.37, 21.97], [-0.04, 10.19, 21.62], [-11.77, 7.43, 21.67], [-6.42, 4.53, 21.81], [-4.76, 7.47, 21.28], [-10.56, 5.89, 21.35], [-10.49, 8.99, 21.28], [-2.75, 4.54, 21.35], [-9.4, 7.38, 20.97], [-9.01, 4.61, 20.99], [-2.94, 7.44, 20.92], [-5.03, 8.95, 20.07], [-5.1, 6.04, 20.07], [-11.01, 8.73, 19.42], [-10.97, 5.85, 19.42], [-1.53, 10.44, 18.86], [-6.89, 7.61, 18.48], [-6.62, 4.8, 18.24], [-1.08, 7.21, 19.45], [-11.59, 4.41, 18.36], [-5.41, 8.84, 18.11], [-5.35, 6.38, 18.22], [-8.58, 6.0, 19.05], [-4.35, 10.45, 17.62], [-3.82, 7.65, 17.9], [-9.68, 4.45, 17.33], [-0.59, 8.4, 17.25], [-5.89, 8.43, 16.16]], "largest_force_eV_per_A": 0.066}, "notes_on_the_results": {"warnings": ["The interface has rearranged, moving an atom of Ca in CaAg by 1.9 Å and an atom of Sr in Sr₂Ru₃O₁₀ by 2.0 Å. The work includes that, and another search could end elsewhere."]}, "run_times": ["structure search with the learned potential PET-MAD and D3 (180 atoms): 599 s on 16 vCPUs (AMD EPYC).", "r²SCAN+rVV10 relaxation of a slab in our DFT code, 3 runs (120 to 180 atoms): 326 to 1,225 s each on 16 vCPUs (AMD EPYC).", "r²SCAN+rVV10 single point of a slab in our DFT code (180 atoms): 523 s on 60 vCPUs (AMD EPYC).", "r²SCAN+rVV10 relaxation of a slab in our DFT code (60 atoms): 163 s on 16 vCPUs (AMD EPYC).", "r²SCAN+rVV10 single point of a slab in our DFT code (60 atoms): 272 s on 16 vCPUs (AMD EPYC).", "r²SCAN+rVV10 single point of a slab in our DFT code (120 atoms): 166 s on 16 vCPUs (AMD EPYC)."]}